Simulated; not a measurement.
{"formula": "Ca3IrO6", "space_group": "R-3", "property": "vacancy", "of": {"defect": "Ca vacancy", "charge": 0}, "method": {"name": "r²SCAN supercell, relaxed in a fixed cell", "program": "dft", "known_error": "In 25 pure metals the vacancy's energy was 0.3 eV from the measured one on average and up to 1.1 eV off, and five vacancies other than O's in compounds with a gap were 0.2 to 1.1 eV too low; no alloy or metallic compound was checked, and of magnetic compounds only two oxides, whose O vacancies were 0.3 and 0.9 eV too high."}, "notes": ["It is in a ferrimagnetic supercell of 80 atoms that repeats every 10.9 Å.", "In the compound the chemical potential of Ca is at most its element's, and wherever it is lower, the vacancy costs less by as much.", "Only the neutral defect was calculated, though in a crystal with a gap a charged one may cost less.", "The values leave out spin–orbit coupling.", "The remaining notes are on the crystal's structure and ground state.", "With spin–orbit coupling a gap in r²SCAN is usually too narrow, so it needn't be nearer the real one than the gap without.", "The magnetic orders were compared without spin–orbit coupling, which is strong on Ir, and can change which is lowest.", "r²SCAN can choose the wrong magnetic order, or give one to a crystal that really has none."], "caution": "Some of these results are doubtful; see the notes after them.", "structure": {"cell": {"a": 9.363, "c": 10.912}, "sites": [["Ca", "18f", 0.042, 0.2697, 0.204], ["Ir", "3a", 0, 0, 0], ["Ir", "3b", 0, 0, 0.5], ["O", "18f", 0.027, 0.1786, 0.8956], ["O", "18f", 0.027, 0.1861, 0.4034]], "relaxed_in": "r²SCAN", "starting_structure": "a calculated one from the Open Quantum Materials Database"}, "values": {"formation_energy_with_its_atom_put_in_its_element_eV": 8.7, "the_same_with_no_atom_moved_eV": 9.7, "element_as": "fcc Ca (space group Fm-3m)", "change_of_net_moment_muB": 0.2}, "ground_state": {"method": "r²SCAN", "program": "dft", "energy_above_hull_meV_per_atom": 0, "magnetic_order": "ferrimagnetic"}, "notes_on_the_results": {"notes": ["Relaxing moves the nearest atoms: 6 O by 0.05 to 0.29 Å outwards.", "The crystal's gap in r²SCAN is 1.04 eV, and the vacancy leaves 2.0 empty states in it, about 0.7 eV above the valence band, and 2.0 empty states about 0.2 eV above the valence band. Further empty levels lie down to about 0.2 eV under the conduction band, and its filled levels lie up to about 0.1 eV above the valence band.", "Many real oxides, nitrides and halides trap a hole on one or two anions beside a cation's vacancy, and a functional without exact exchange tends to spread it. So such a vacancy's empty levels may lie much deeper in the gap, and nothing here shows that it is a shallow acceptor.", "A learned potential (PET-OMat) gave DFT its first guess, and found no other low minimum by pushing the atoms around this vacancy. From the undistorted crystal, DFT reached the same energy. Four further starting structures for DFT had a new bond between two of the vacancy's anions. Those gave no clearly lower form. Also relaxed: the same site from a starting structure with bonded anions, 1.52 eV higher (its largest move is O's 0.96 Å, its shortest new contact is O–O at 1.46 Å and its highest filled level lies about 0.3 eV above the valence band); the same site from a starting structure with bonded anions, 1.78 eV higher (its largest move is O's 0.81 Å, its shortest new contact is O–O at 1.46 Å and its highest filled level lies about 0.3 eV above the valence band); the same site from a starting structure with bonded anions, 1.87 eV higher (its largest move is O's 1.84 Å, its shortest new contact is O–O at 1.40 Å and its highest filled level lies about 0.5 eV above the valence band); the same site from a starting structure with bonded anions, 2.31 eV higher.", "The remaining notes are on the crystal's structure and ground state.", "Its opposed Ir moments are equal, as in an antiferromagnet, and it counts as ferrimagnetic only because no symmetry relates their sites.", "Without a U, the gap in r²SCAN of a compound with moments on an open d shell can be several times too narrow."]}, "run_times": {"this_property": ["The learned potential PET-OMat, relaxations of a supercell with a vacancy (79 atoms, 1 defect position): 57 s on 16 vCPUs (Intel Xeon).", "r²SCAN relaxation in a fixed cell, 7 runs (4 k-points, spin-polarised): from 48 s (80 atoms, 5 steps) to 94 s (79 atoms, 11 steps) on 16 vCPUs (AMD EPYC), summing to 8.3 min.", "r²SCAN single point, 5 runs (spin-polarised): from 13 s (20 atoms, 108 k-points) to 2.7 min (79 atoms, 3×3×3 k-mesh) on 16 vCPUs (AMD EPYC), summing to 5.1 min.", "r²SCAN single point (20 atoms, 16 k-points, spin-polarised): 10 s on 4 vCPUs (AMD EPYC).", "Together these used 3.8 vCPU-hours.", "Its runs, timed or not, include those on the perfect crystal, but not any shared ones behind its element's energy."]}}